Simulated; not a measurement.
{"material": "P6/mmm TaB₂(10-11) on Fm-3m VN(100)", "family": "joints between two conductors", "design": {"substrate": "VN", "film": "TaB2", "fit": 1}, "method": "One abrupt interface between two stoichiometric slabs in vacuum, at 0 K, with the film strained to the substrate. Each crystal was relaxed beforehand in r²SCAN+rVV10 in VASP. The learned potential PET-MAD ranked its faces and endings, and with D3 chose the arrangement, and but for a ferromagnet set the film's thinning and inner displacements and each slab's far face, which DFT holds as they are. r²SCAN+rVV10 in our DFT code (PAW, 480 eV, dipole correction) relaxed up to 6 Å on each side of the interface, and the same atoms of each slab alone, for up to three pairs of endings. The values are those of the pair with the highest work of separation less what its two cuts cost in the potential.", "check_against_measurements": {"summary": "The works were compared with published values for 30 pairs. The 6 pairs of solid elements, whose values rest on estimated surface energies, were 0.27 J/m² off (root mean square), but the 24 of a metal on a carbide, nitride or boride, mostly measured as liquid drops and then raised by 28% (the median by which the solid metals' calculated surface energies exceed their liquids' measured surface tensions), were 1.3 J/m² too high on average, and their differences hardly beat predicting none (1.15 against 1.26 J/m²). The work functions of 41 faces, nearly all of elements, were 0.31 eV off, and 0.11 eV too low on average. Works between other compounds, and the distance, are unchecked. About a fifth of the library was added after this comparison: most of its magnets, ordered alloys and semimetals, every crystal of over 24 atoms, and those with Pr, Nd or a noble gas.", "properties": {"work of separation": {"bar": "missed, with an error in a change of 1.18 J/m², against a bar of 0.45 and 1.44 for predicting no change", "least_change_taken_as_resolved": "1.45 J/m²"}, "contact potential": {"bar": "missed, with an error in a change of 0.41 eV, against a bar of 0.30 and 0.82 for predicting no change", "least_change_taken_as_resolved": "0.45 eV"}}}, "warnings": ["Nothing tests whether the two crystals would react, or whether this interface could be grown. Other faces, endings or oxygen contents can give very different values."], "substrate": {"formula": "VN", "space_group": "Fm-3m", "lattice_lengths_A": [4.099, 4.099, 4.099], "face": "(100)", "cells_in_the_ending": 1, "outer_planes_before_relaxing": "VN, VN at 2.0 Å", "bare_work_function_eV": 3.74}, "film": {"formula": "TaB2", "space_group": "P6/mmm", "lattice_lengths_A": [3.082, 3.082, 3.31], "face": "(10-11)", "cells_in_the_ending": 1, "outer_planes_before_relaxing": "B, Ta at 0.3 Å, B at 0.7 Å, B at 2.1 Å", "bare_work_function_eV": 4.51}, "fit": "5 cells of TaB₂(10-11) on 8 of VN(100), with [01-1-1] along [01-3], in 67.2 Å² and 186 atoms; the film is strained by +3.2% and −0.6% in the plane and −0.3% along its normal", "values": {"work_of_separation_J_per_m2": 1.87, "shortest_distance_across_A": 2.13, "contact_potential_eV": 0.78}, "standard_errors": {}, "definitions": {"work_of_separation_J_per_m2": "The energy to part the interface into two relaxed slabs, with the film still strained.", "shortest_distance_across_A": "The shortest distance between an atom of the substrate and one of the film.", "contact_potential_eV": "The film's work function less the substrate's, on the bare faces that join."}, "search": ["the learned potential PET-MAD, with D3's dispersion, relaxed 32 placings, and has a work of separation of 2.36 J/m² for this one", "VN ends, before relaxing and in one cell of its face, in VN, VN at 2.0 Å", "TaB₂ ends, before relaxing and in one cell of its face, in B, Ta at 0.3 Å, B at 0.7 Å, B at 2.1 Å"], "other_endings": [], "bonding": "shortest distance across 2.13 Å (Ta–N, the film's atom first); contacts within 1.17 times their covalent radii and 0.7 Å of both atoms' shortest: Ta–N 6.0 per nm² at 2.13–2.35 Å, B–V 11.9 per nm² at 2.14–2.61 Å, Ta–V 6.0 per nm² at 2.95–3.04 Å", "structure": {"cell_A": [[2.899, 5.797, 0.0], [-8.696, 5.797, 0.0], [0.0, 0.0, 38.4]], "symbols": "V N V N V N V N V N V N V N V N V N V N V N V N V N V N V N V N V N V N V N V N V N V N V N V N V N V N V N V N V N V N V N V N V N V N V N V N V N V N V N V N V N V N V N V N V N V N V N V N B Ta B B Ta B B Ta B B Ta B B Ta B B Ta B B Ta B B Ta B B Ta B B Ta B B Ta B B Ta B B Ta B B Ta B B Ta B B Ta B B Ta B B Ta B B Ta B B Ta B B Ta B B Ta B B Ta B B Ta B B Ta B B Ta B B Ta B B Ta B B Ta B B Ta B", "substrate_atoms": 96, "positions_from_the_learned_potential_A": [[-4.35, 7.25, 7.78], [-5.79, 8.7, 7.53], [-5.8, 5.79, 9.58], [-4.34, 7.24, 9.69], [-4.35, 7.25, 11.73], [-5.8, 5.8, 11.73], [-5.9, 5.77, 13.73], [-4.39, 7.18, 13.73], [-4.18, 7.26, 15.72], [-5.73, 5.83, 15.84], [-5.86, 5.84, 17.92], [-4.35, 7.27, 17.72], [-4.35, 10.15, 7.78], [-8.69, 5.8, 7.53], [-5.8, 8.69, 9.58], [-4.34, 10.14, 9.69], [-4.35, 10.15, 11.73], [-5.8, 8.7, 11.73], [-5.81, 8.51, 13.67], [-4.32, 10.02, 13.72], [-4.3, 10.33, 15.69], [-5.77, 8.65, 15.74], [-5.8, 8.74, 17.64], [-4.3, 10.13, 17.69], [-1.45, 4.35, 7.78], [-2.89, 5.8, 7.53], [-2.9, 2.9, 9.58], [-1.45, 4.35, 9.69], [-1.45, 4.35, 11.73], [-2.9, 2.9, 11.73], [-2.71, 2.88, 13.67], [-1.49, 4.4, 13.8], [-1.32, 4.27, 15.87], [-2.86, 2.88, 15.78], [-3.08, 2.87, 17.76], [-1.5, 4.53, 17.94], [-1.45, 7.25, 7.78], [-2.89, 8.7, 7.53], [-2.9, 5.79, 9.58], [-1.45, 7.24, 9.69], [-1.45, 7.25, 11.73], [-2.9, 5.8, 11.73], [-2.9, 5.92, 13.79], [-1.32, 7.22, 13.71], [-1.54, 7.29, 15.68], [-2.86, 5.73, 15.8], [-2.87, 6.09, 17.73], [-1.41, 7.28, 17.66], [-4.35, 4.35, 7.78], [-5.79, 5.8, 7.53], [-2.9, 8.69, 9.58], [-4.34, 4.35, 9.69], [-4.35, 4.35, 11.73], [-2.9, 8.7, 11.73], [-2.85, 8.53, 13.74], [-4.35, 4.32, 13.78], [-4.36, 4.26, 15.92], [-2.91, 8.76, 15.79], [-2.92, 8.68, 17.9], [-4.34, 4.38, 17.99], [-7.25, 7.25, 7.78], [0.0, 2.9, 7.53], [-5.8, 11.59, 9.58], [-7.24, 7.24, 9.69], [-7.25, 7.25, 11.73], [0.0, 0.0, 11.73], [-8.5, 5.78, 13.7], [-7.29, 7.28, 13.83], [-7.27, 7.18, 16.02], [-5.81, 11.55, 15.77], [-8.49, 5.79, 17.8], [-7.28, 7.39, 18.03], [1.45, 4.35, 7.78], [0.0, 5.8, 7.53], [0.0, 2.9, 9.58], [1.45, 4.35, 9.69], [1.45, 4.35, 11.73], [0.0, 2.9, 11.73], [-0.06, 2.98, 13.77], [1.54, 4.31, 13.72], [1.3, 4.23, 15.7], [0.02, 2.82, 15.85], [-0.63, 2.87, 18.46], [1.58, 4.27, 17.68], [-1.45, 1.45, 7.78], [-2.89, 2.9, 7.53], [0.0, 5.79, 9.58], [-1.45, 1.45, 9.69], [-1.45, 1.45, 11.73], [0.0, 5.8, 11.73], [0.05, 5.62, 13.73], [-1.4, 1.39, 13.8], [-1.36, 1.43, 15.94], [0.02, 5.8, 15.79], [0.22, 5.47, 17.76], [-1.5, 1.2, 18.03], [0.69, 3.49, 30.87], [-0.17, 1.2, 30.47], [-0.98, 3.52, 30.56], [-1.36, 4.58, 28.84], [0.71, 3.42, 28.48], [-0.11, 5.72, 28.16], [-0.49, 2.18, 26.78], [-1.31, 4.47, 26.44], [0.77, 3.29, 26.09], [0.39, 4.36, 24.71], [-0.43, 2.01, 24.36], [-1.25, 4.31, 24.02], [-7.42, 7.7, 22.64], [0.45, 4.21, 22.33], [-0.34, 1.86, 21.95], [-0.72, 2.95, 20.6], [-7.31, 7.55, 20.17], [0.53, 4.08, 19.97], [-2.21, 2.33, 30.87], [-0.17, 5.84, 30.47], [-0.98, 8.16, 30.56], [-4.26, 3.42, 28.84], [-2.19, 2.26, 28.48], [-3.01, 4.56, 28.16], [-0.49, 6.81, 26.78], [-4.21, 3.31, 26.44], [-2.13, 2.13, 26.09], [-2.51, 3.2, 24.71], [-0.43, 6.65, 24.36], [-4.14, 3.15, 24.02], [1.27, 6.54, 22.64], [-2.44, 3.04, 22.3], [-0.37, 6.5, 21.93], [-0.76, 7.55, 20.5], [1.37, 6.45, 20.22], [-2.39, 2.9, 19.95], [-2.21, 6.97, 30.87], [-3.07, 4.68, 30.47], [-3.88, 7.0, 30.56], [-4.26, 8.05, 28.84], [-2.19, 6.9, 28.48], [-3.01, 9.19, 28.16], [-3.39, 5.65, 26.78], [-4.21, 7.95, 26.44], [-2.13, 6.77, 26.09], [-2.51, 7.83, 24.71], [-3.33, 5.49, 24.36], [-4.14, 7.78, 24.03], [-1.63, 5.39, 22.63], [-2.44, 7.69, 22.3], [-3.25, 5.35, 21.92], [-3.64, 6.4, 20.5], [-1.53, 5.19, 20.21], [-2.41, 7.53, 19.9], [-5.1, 5.81, 30.87], [-3.07, 9.32, 30.47], [-6.78, 5.84, 30.56], [-7.16, 6.89, 28.84], [-5.09, 5.74, 28.48], [-5.91, 8.04, 28.16], [-6.29, 4.5, 26.78], [-7.11, 6.79, 26.44], [-5.03, 5.61, 26.09], [-5.41, 6.68, 24.71], [-6.22, 4.33, 24.37], [-7.05, 6.62, 24.02], [-4.51, 4.23, 22.63], [-5.35, 6.53, 22.33], [-6.15, 4.19, 21.96], [-6.55, 5.24, 20.54], [-4.47, 4.09, 20.16], [-5.29, 6.36, 20.03], [-5.1, 10.45, 30.87], [-5.96, 8.16, 30.47], [1.92, 4.68, 30.56], [1.54, 5.73, 28.84], [-5.09, 10.38, 28.48], [-0.11, 1.08, 28.16], [-6.29, 9.13, 26.78], [1.59, 5.63, 26.44], [-5.03, 10.25, 26.09], [-5.41, 11.31, 24.71], [-6.23, 8.96, 24.37], [1.65, 5.47, 24.02], [-4.53, 8.87, 22.66], [-5.35, 11.15, 22.32], [-6.18, 8.83, 21.97], [-6.54, 9.86, 20.52], [-4.44, 8.73, 20.36], [-5.31, 11.01, 20.0]], "relaxed_positions_A": [[-4.35, 7.25, 7.78], [-5.79, 8.7, 7.53], [-5.8, 5.79, 9.58], [-4.34, 7.24, 9.69], [-4.35, 7.25, 11.73], [-5.8, 5.8, 11.73], [-5.9, 5.79, 13.73], [-4.38, 7.24, 13.77], [-4.23, 7.3, 15.83], [-5.78, 5.84, 15.81], [-6.01, 5.91, 17.82], [-4.45, 7.26, 17.78], [-4.35, 10.15, 7.78], [-8.69, 5.8, 7.53], [-5.8, 8.69, 9.58], [-4.34, 10.14, 9.69], [-4.35, 10.15, 11.73], [-5.8, 8.7, 11.73], [-5.85, 8.53, 13.7], [-4.34, 10.06, 13.74], [-4.4, 10.31, 15.77], [-5.81, 8.69, 15.78], [-5.8, 8.86, 17.71], [-4.32, 10.15, 17.76], [-1.45, 4.35, 7.78], [-2.89, 5.8, 7.53], [-2.9, 2.9, 9.58], [-1.45, 4.35, 9.69], [-1.45, 4.35, 11.73], [-2.9, 2.9, 11.73], [-2.92, 2.95, 13.69], [-1.55, 4.37, 13.84], [-1.48, 4.35, 16.05], [-2.92, 2.88, 15.79], [-3.03, 2.85, 17.79], [-1.51, 4.54, 18.08], [-1.45, 7.25, 7.78], [-2.89, 8.7, 7.53], [-2.9, 5.79, 9.58], [-1.45, 7.24, 9.69], [-1.45, 7.25, 11.73], [-2.9, 5.8, 11.73], [-2.91, 5.93, 13.74], [-1.35, 7.21, 13.72], [-1.59, 7.29, 15.69], [-2.92, 5.74, 15.83], [-2.89, 6.03, 17.82], [-1.4, 7.24, 17.65], [-4.35, 4.35, 7.78], [-5.79, 5.8, 7.53], [-2.9, 8.69, 9.58], [-4.34, 4.35, 9.69], [-4.35, 4.35, 11.73], [-2.9, 8.7, 11.73], [-2.82, 8.59, 13.72], [-4.38, 4.38, 13.8], [-4.36, 4.28, 16.03], [-2.93, 8.79, 15.81], [-2.92, 8.57, 17.9], [-4.41, 4.33, 18.06], [-7.25, 7.25, 7.78], [0.0, 2.9, 7.53], [-5.8, 11.59, 9.58], [-7.24, 7.24, 9.69], [-7.25, 7.25, 11.73], [0.0, 0.0, 11.73], [-8.52, 5.83, 13.71], [-7.3, 7.29, 13.84], [-7.29, 7.2, 16.08], [-5.86, 11.61, 15.77], [-8.61, 5.82, 17.8], [-7.36, 7.45, 18.09], [1.45, 4.35, 7.78], [0.0, 5.8, 7.53], [0.0, 2.9, 9.58], [1.45, 4.35, 9.69], [1.45, 4.35, 11.73], [0.0, 2.9, 11.73], [-0.06, 3.04, 13.7], [1.53, 4.35, 13.74], [1.28, 4.26, 15.74], [-0.02, 2.9, 15.8], [-0.66, 2.88, 18.54], [1.51, 4.32, 17.73], [-1.45, 1.45, 7.78], [-2.89, 2.9, 7.53], [0.0, 5.79, 9.58], [-1.45, 1.45, 9.69], [-1.45, 1.45, 11.73], [0.0, 5.8, 11.73], [-0.01, 5.61, 13.73], [-1.45, 1.45, 13.78], [-1.37, 1.53, 15.91], [-0.03, 5.8, 15.78], [0.16, 5.6, 17.73], [-1.51, 1.25, 18.07], [0.7, 3.42, 30.95], [-0.16, 1.13, 30.55], [-0.98, 3.45, 30.64], [-1.35, 4.5, 28.93], [0.72, 3.34, 28.57], [-0.1, 5.64, 28.24], [-0.49, 2.1, 26.86], [-1.31, 4.4, 26.52], [0.78, 3.22, 26.17], [0.4, 4.28, 24.79], [-0.44, 1.95, 24.45], [-1.25, 4.25, 24.09], [-7.42, 7.64, 22.71], [0.43, 4.15, 22.42], [-0.36, 1.79, 22.04], [-0.74, 2.89, 20.68], [-7.32, 7.5, 20.22], [0.52, 4.03, 20.09], [-2.2, 2.26, 30.95], [-0.16, 5.77, 30.55], [-0.98, 8.08, 30.64], [-4.25, 3.34, 28.93], [-2.18, 2.18, 28.57], [-3.0, 4.48, 28.24], [-0.49, 6.74, 26.86], [-4.21, 3.24, 26.52], [-2.12, 2.06, 26.17], [-2.5, 3.12, 24.79], [-0.43, 6.58, 24.45], [-4.14, 3.08, 24.09], [1.26, 6.48, 22.71], [-2.47, 3.0, 22.37], [-0.38, 6.44, 21.99], [-0.76, 7.49, 20.52], [1.37, 6.4, 20.33], [-2.4, 2.86, 20.02], [-2.2, 6.89, 30.95], [-3.06, 4.61, 30.55], [-3.88, 6.92, 30.64], [-4.25, 7.98, 28.93], [-2.18, 6.82, 28.57], [-3.0, 9.12, 28.24], [-3.38, 5.58, 26.86], [-4.21, 7.88, 26.52], [-2.12, 6.69, 26.17], [-2.5, 7.76, 24.79], [-3.33, 5.43, 24.44], [-4.14, 7.72, 24.1], [-1.64, 5.34, 22.7], [-2.46, 7.64, 22.37], [-3.27, 5.29, 21.99], [-3.66, 6.33, 20.52], [-1.53, 5.16, 20.29], [-2.44, 7.47, 19.94], [-5.1, 5.73, 30.95], [-3.06, 9.24, 30.55], [-6.77, 5.77, 30.64], [-7.15, 6.82, 28.93], [-5.08, 5.66, 28.57], [-5.9, 7.96, 28.24], [-6.28, 4.42, 26.86], [-7.1, 6.72, 26.52], [-5.02, 5.53, 26.17], [-5.4, 6.6, 24.79], [-6.23, 4.25, 24.46], [-7.04, 6.56, 24.11], [-4.53, 4.17, 22.69], [-5.36, 6.47, 22.41], [-6.16, 4.14, 22.02], [-6.57, 5.18, 20.56], [-4.47, 4.05, 20.18], [-5.33, 6.32, 20.08], [-5.1, 10.37, 30.95], [-5.96, 8.08, 30.55], [1.92, 4.61, 30.64], [1.55, 5.66, 28.93], [-5.08, 10.3, 28.57], [-0.1, 1.0, 28.24], [-6.28, 9.06, 26.86], [1.59, 5.56, 26.52], [-5.02, 10.17, 26.17], [-5.4, 11.24, 24.79], [-6.23, 8.91, 24.46], [1.66, 5.4, 24.11], [-4.53, 8.81, 22.74], [-5.36, 11.11, 22.4], [-6.18, 8.77, 22.04], [-6.54, 9.81, 20.54], [-4.47, 8.68, 20.44], [-5.32, 10.96, 20.04]], "largest_force_eV_per_A": 0.076}, "run_times": ["structure search with the learned potential PET-MAD and D3 (186 atoms): 404 s on 16 vCPUs (Intel Xeon).", "r²SCAN+rVV10 relaxation of a slab in our DFT code, 3 runs (90 to 186 atoms): 61 to 1,710 s each on 16 vCPUs (AMD EPYC).", "r²SCAN+rVV10 single point of a slab in our DFT code (186 atoms): 174 s on 60 vCPUs (AMD EPYC).", "r²SCAN+rVV10 single point of a slab in our DFT code, 2 runs (90 to 96 atoms): 60 to 100 s each on 16 vCPUs (AMD EPYC)."]}